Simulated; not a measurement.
{"what": "Modifying a surface, as before an etch: H replaced by Cl, on Si(111), with one H on each top Si atom", "coverage": "9 exchanges in the cell, which is 7.8 per nm², or 1 for each (1×1) cell of the unreconstructed face", "series": "The coverage changes, through 1, 3, 6 and 9 in the cell.", "method": "Plane-wave PAW DFT in our DFT code, with a smooth cutoff centred on 570 eV, a Γ-centred 3×3 mesh, a dipole correction, and Gaussian smearing of 0.02 eV, extrapolated to zero. Slabs and gases were relaxed in r²SCAN+rVV10. RPBE, rev-vdW-DF2 and HSE06 are single points on the r²SCAN+rVV10 structures and lattice, and of those only rev-vdW-DF2 has dispersion. The cell keeps the untreated lattice, so a modified layer can be strained. Energies have no zero-point, thermal or spin–orbit terms, and none is a barrier. Each slab's energy had a search for lower electronic states, spin-polarised ones included (a lighter one in HSE06). Each gas is the lowest of a few shapes, in each functional's own lowest spin, which needn't be the measured ground state.", "starting_surface": "H₁₈Si₅₄, over 115.2 Å². The slab was cut from the bulk crystal, with 3 bilayers and an H-capped back. The lowest bilayer and its H are held.", "search": "Basin hopping with short anneals, on the learned potentials PET-MAD-XS and PET-MAD-S (1.6), which have no spin, tried 16,716 structures, with the added atoms on the surface, in its bonds and beneath it. The lowest structures on like materials, from other starting surfaces, at a lower coverage (repeated at other sites) and with other added elements were also tried here, first on a learned potential. The surface's own atoms could move, but none was added or lost beyond the exchange, which fixes only the net composition. A structure didn't count if a molecule had come off (but for a hydride that hydrogen bonds hold), if two like added atoms had bonded, if one lay among the held atoms, or if it stood over 6 Å above the starting top. DFT calculated 2 of them and relaxed 2, with PET-MAD-S choosing the optimiser's steps. The lowest in this cell needn't be the real surface's form, nor one that it can reach.", "known_errors": "This kind's check against measurements passed for structures, and missed for energies and levels. In r²SCAN+rVV10, 25 bond lengths of adatoms on metals, Si and Ge were off by a mean 1.3% (0.03 Å), and the commonest site was right in all 30 layers, though for I on Ni(100) the lowest structure was a rebuilt one, and not the measured overlayer. It overbound H, O, Cl and I on metals by a mean 12% of the bond to the free atom (0.41 eV in 14 cases, against a mark of 8%), and by 28% in the four with a halogen. On those 14, rev-vdW-DF2 erred by 12% and RPBE by 5%. They take the lowest calculated coverage, which can be below the measured one. In r²SCAN+rVV10, eight changes of a work function, ionisation energy or electron affinity were off by a mean 38% (0.51 eV, against a mark of 25%), and 11 of 12 measured signs were right. The largest error was 87% (2.6 eV), for O on diamond, where the search found a rebuilt layer that the real surface needn't have. No binding energy was checked on a semiconductor. Against nine measured enthalpies of reactions among main-group gases, the bare electronic energies were off by a mean 2% (0.16 eV) in r²SCAN+rVV10, 8% in RPBE, 5% in rev-vdW-DF2 and 2% in HSE06. Against four of tungsten's fluorides, which also lack spin–orbit coupling, r²SCAN+rVV10 overbound by a mean 7% (0.9 eV). Removal energies haven't been checked against measurements, and aren't etch rates. They can jump by several eV between coverages, with how well the hole heals. Of about 1,600 whose remaining atoms another calculation also reached, a fifth were over 10% lower with the rest in its lowest known form. RPBE's removal energies can be far below the others'. In one test each on Si, TiN and HfO₂, relaxing the slabs in RPBE at its own volume raised them by 1, 5 and 19% (up to 0.65 eV), which closed under a fifth of that difference. A second search, twice as hard and from another seed, ended over 0.05 eV a cell above or below the first in 3 of 78 plain overlayers, and in 33 of 76 rebuilt layers. Those 33 differed by a median 3% of the mean reaction energy (0.04 eV), and four by over 10%. On the same structures and one k-point, VASP differed from our DFT code by a mean 0.7% in both 173 reaction energies (0.01 eV) and 100 removal energies (0.03 eV).", "lowest_structure_in_r²SCAN+rVV10": "The added atoms lie on the surface, and break none of its back bonds.", "reaction_energies_eV (negative is downhill)": [{"reaction": "H(surface) + HCl(g) → Cl(surface) + H₂(g)", "mean_from_the_starting_surface": {"r²SCAN+rVV10": -0.81, "RPBE": -0.52, "rev-vdW-DF2": -0.81, "HSE06": -0.57}, "methods_on_its_sign": "they agree", "mean_from_6_to_9_in_the_cell": {"r²SCAN+rVV10": -0.75, "RPBE": -0.41, "rev-vdW-DF2": -0.74, "HSE06": -0.48}}, {"reaction": "H(surface) + 1/2 Cl₂(g) → Cl(surface) + 1/2 H₂(g)", "mean_from_the_starting_surface": {"r²SCAN+rVV10": -1.77, "RPBE": -1.43, "rev-vdW-DF2": -1.67, "HSE06": -1.55}, "methods_on_its_sign": "they agree"}], "taking_off_an_atom": {"about": "The energy to take one atom of the surface into the gas, alone or with ligands from within 5 Å. PET-MAD-S ranked up to 12 unlike atoms that have enough within that reach, mostly with only their own and the nearest others, and DFT relaxed what the easiest of those left behind. That had no further search, so each value is an upper bound on its reaction's energy in this cell. A lone atom was taken from a modified site. Bonds and moves are net changes, since a like atom can drop into the hole. Only these products were tried.", "from_this_surface": [{"leaves_as": "SiCl(g)", "its_unpaired_electrons_in_r²SCAN+rVV10": 1, "energy_eV": {"r²SCAN+rVV10": 6.27, "RPBE": 4.87, "rev-vdW-DF2": 5.66, "HSE06": 6.06}, "methods_on_the_sign": "they agree", "bonds_cut": {"Si–Si": 3}, "its_ligands": "It had 1 of its 1 ligand already.", "atoms_tried": 2, "largest_move_of_the_rest_Å": 0.14, "doubts": ["Some of these results are doubtful; see the notes after them."], "notes_on_the_results": {"doubts": ["It has little or no gap in r²SCAN+rVV10, and the mesh was chosen for a slab with one."]}}, {"leaves_as": "SiCl₂(g)", "its_unpaired_electrons_in_r²SCAN+rVV10": 0, "energy_eV": {"r²SCAN+rVV10": 5.92, "RPBE": 4.12, "rev-vdW-DF2": 5.12, "HSE06": 5.54}, "methods_on_the_sign": "they agree", "bonds_cut": {"Si–Si": 3, "Si–Cl": 1}, "its_ligands": "It had 1 of its 2 ligands, and took 1 from other atoms.", "atoms_tried": 2, "largest_move_of_the_rest_Å": 0.56, "doubts": ["Some of these results are doubtful; see the notes after them."], "notes_on_the_results": {"doubts": ["It has little or no gap in r²SCAN+rVV10, and the mesh was chosen for a slab with one."]}}, {"leaves_as": "SiCl₄(g)", "its_unpaired_electrons_in_r²SCAN+rVV10": 0, "energy_eV": {"r²SCAN+rVV10": 6.4, "RPBE": 4.55, "rev-vdW-DF2": 6.02, "HSE06": 5.98}, "methods_on_the_sign": "they agree", "bonds_cut": {"Si–Si": 3, "Si–Cl": 3}, "its_ligands": "It had 1 of its 4 ligands, and took 3 from other atoms.", "atoms_tried": 1, "largest_move_of_the_rest_Å": 0.55, "doubts": ["Some of these results are doubtful; see the notes after them."], "notes_on_the_results": {"doubts": ["It has little or no gap in r²SCAN+rVV10, and the mesh was chosen for a slab with one.", "In RPBE the program warned of: uncompensated moments.", "In rev-vdW-DF2 the program warned of: uncompensated moments."]}}], "from_the_starting_surface": [{"leaves_as": "SiH(g)", "its_unpaired_electrons_in_r²SCAN+rVV10": 1, "energy_eV": {"r²SCAN+rVV10": 6.97, "RPBE": 5.94, "rev-vdW-DF2": 6.39, "HSE06": 6.96}, "methods_on_the_sign": "they agree", "bonds_cut": {"Si–Si": 3}, "its_ligands": "It had 1 of its 1 ligand already.", "atoms_tried": 2, "largest_move_of_the_rest_Å": 0.11, "doubts": ["Some of these results are doubtful; see the notes after them."], "notes_on_the_results": {"doubts": ["It has little or no gap in r²SCAN+rVV10, and the mesh was chosen for a slab with one."]}}]}, "the_modified_layer": {"about": "All in r²SCAN+rVV10, as means over each group. For the surface's own atoms, two numbers are the values before and after the modification. Bonds are judged by distance. A back bond joins two of the starting surface's atoms, other than H and terminal groups, and counts as broken once it's 25% longer or another atom has gone into it. ICOHP (more negative for a stronger covalent bond, and not a bond energy) and the bond order ICOBI come from our DFT code's own, still provisional projection, and compare only between bonds of the same elements. Bader's charges are left out where their basins are in doubt. Löwdin's depend on the projection, and show only trends.", "added_atoms": [{"atoms": "9 Cl, bonded to 1 Si", "height_over_those_Å": 2.06, "Bader_charge_e": -0.75, "Löwdin_charge_e": -0.2, "Cl–Si": {"length_Å": 2.062, "ICOHP_eV": -7.13, "ICOBI": 0.91}}], "lowest_and_highest_added_atom_over_the_starting_top_Å": [0.58, 0.58], "mean_distance_to_the_nearest_like_added_atom_Å": {"Cl": 3.84}, "the_surface's_atoms": [{"atoms": "9 Si, bonded to 1 Cl of the added atoms", "rise_Å": 0.01, "Bader_charge_e": [0.67, 0.71], "change_of_Löwdin_charge_e": 0.25, "back_bonds_an_atom": {"before": 3.0, "kept": 3.0}, "kept_back_bonds": {"to": "Si", "length_Å": [2.346, 2.349], "ICOHP_eV": [-5.55, -5.52], "ICOBI": [0.938, 0.897]}}], "broken_back_bonds_in_the_cell": 0}, "levels_eV": {"about": "The edges are the highest filled and lowest empty levels on the mesh, from the vacuum over the top face. The whole slab's are often states of its untreated back. They are a thin slab's, which may be surface states, and aren't the bulk's ionisation energy or electron affinity.", "edges": {"r²SCAN+rVV10": {"before": {"whole_slab": [-4.92, -3.63]}, "after": {"whole_slab": [-5.92, -4.73]}}, "HSE06": {"before": {"whole_slab": [-5.15, -3.44]}, "after": {"whole_slab": [-6.25, -4.63]}}}, "rise_of_the_vacuum_level_over_the_held_atoms'_potential": {"r²SCAN+rVV10": 1.1, "RPBE": 1.02, "rev-vdW-DF2": 1.04, "HSE06": 1.19}}, "other_structures": {"others_that_r²SCAN+rVV10_relaxed_to_within_0.01_to_0.2_eV_a_cell": 0, "some_with_other_sites_or_bonds (which needn't be the next lowest)": [{"r²SCAN+rVV10_energy_above_this_one_eV_a_cell": 0.41, "added_atoms": "9 Cl bonded to 1 Si. Broken bonds of the surface's own: 9. New ones: 9."}]}, "structure": {"about": "Relaxed in r²SCAN+rVV10, in Cartesian Å, and without its 45 deepest atoms.", "cell": [[11.531, 0.0, 0.0], [-5.766, 9.986, 0.0], [0.0, 0.0, 30.0]], "added": ["Cl 5.77 7.77 12.60", "Cl 5.77 1.11 12.60", "Cl 9.61 1.11 12.60", "Cl -1.92 7.77 12.60", "Cl 1.92 7.77 12.60", "Cl 1.92 1.11 12.60", "Cl 0.00 4.44 12.60", "Cl 3.84 4.44 12.60", "Cl 7.69 4.44 12.60"], "others": ["Si 3.84 4.44 10.54", "Si 5.77 1.11 10.54", "Si 7.69 4.44 10.54", "Si 5.77 7.77 10.54", "Si 9.61 1.11 10.54", "Si 0.00 4.44 10.54", "Si -1.92 7.77 10.54", "Si 1.92 1.11 10.54", "Si 1.92 7.77 10.54", "Si 5.77 5.55 9.77", "Si 3.84 8.88 9.77", "Si 7.69 2.22 9.77", "Si -1.92 5.55 9.77", "Si -3.84 8.88 9.77", "Si 0.00 2.22 9.77", "Si 0.00 8.88 9.77", "Si 3.84 2.22 9.77", "Si 1.92 5.55 9.77"]}, "run_times": ["r²SCAN+rVV10 relaxation of the starting surface in our DFT code, with other functionals' single points (72 atoms): 305 s on 16 vCPUs (AMD EPYC).", "r²SCAN+rVV10 relaxations of a gas in our DFT code, with other functionals' single points, 7 runs (2 to 5 atoms): 29 to 682 s each on 8 vCPUs (AMD EPYC).", "relaxations with the treatment undone, on the learned potential PET-MAD-S (1.6): 84 s on 16 vCPUs (AMD EPYC).", "r²SCAN+rVV10 relaxations of the surfaces that products leave behind, in our DFT code, with other functionals' single points, 2 runs (67 to 70 atoms): 1,516 to 7,931 s each on 16 vCPUs (AMD EPYC).", "HSE06 single points in our DFT code, from r²SCAN+rVV10's states, 2 runs (70 atoms): 48 to 116 s each on one H200.", "a look for atoms to remove, on the learned potential PET-MAD-S (1.6), 2 runs: 18 to 21 s each on 16 vCPUs (AMD EPYC, Intel Xeon).", "basin hopping on the learned potentials PET-MAD-XS and PET-MAD-S (1.6), 2 runs (72 atoms): 1,339 to 1,371 s each on 16 vCPUs (AMD EPYC).", "r²SCAN+rVV10 relaxations of a coverage's candidates in our DFT code, with other functionals' single points (72 atoms): 670 s on 16 vCPUs (AMD EPYC).", "relaxations with a learned potential, and not DFT, 3 runs (72 atoms): 1 s each on one shared H100."]}